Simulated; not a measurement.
{"material": "amorphous Ti₀.₈Ta₀.₂O₂.₁ on 4H-SiC", "family": "amorphous insulators on GaN and silicon carbide", "design": {"channel": "4H-SiC", "host": "Ti", "guest": "Ta", "share": 0.2, "nitrogen": 0}, "what": "one periodic stack of amorphous Ti₀.₈Ta₀.₂O₂.₁ and 4H-SiC(0001), with two interfaces", "formula": "Ta6Ti24C120H24O75Si120", "method": "Quenched from the melt with the learned potential PET-MAD, and partly relaxed in r²SCAN with the channel's inner planes held. The barriers use this stack's line-up, HSE06 edges for the channel, and dielectric-dependent PBE0 edges for the vibrating glass. The channel is two mirrored halves, whose backs are capped with hydrogen and face each other across a gap.", "check_against_measurements": {"summary": "Barriers for holes were compared with 18 photoemission values from three groups, mostly of simple oxides on GaN. A change of insulator within one group's values was 0.63 eV off, against 1.03 eV for predicting no change, but among the metal oxides alone it was hardly better than predicting no change. Barriers for electrons failed the same check (1.6 eV off, no better than no change), and oxynitrides, the interface's own dipole and the other properties are unchecked.", "properties": {"barrier for holes": {"bar": "missed, with an error in a change of 0.63 eV, where 0.5 was allowed and predicting no change gives 1.03", "least_change_taken_as_resolved": "0.65 eV"}}, "failed": {"barrier for electrons": "an error in a change of 1.63 eV, against a bar of 0.50 and 1.60 for predicting no change"}}, "known_limit": "Against 12 measured cases on GaN and SiC, ten of this method's conduction edges were within about 0.8 eV, as often high as low. MgO's was about 3 eV too low, and that of an oxide of Al and Ti 1.5 eV too high. So a change in the barrier for electrons between insulators was no better than predicting none.", "caveats": ["By our own rule, a cell is partly crystallised if its cations' strongest Bragg peak is over half a perfect crystal's. Glassy ones have 0.15 to 0.4 of it, and some lie between.", "The hybrid's gaps of these glasses can miss those of real films by about 2 eV either way. Silica's is 9.9 eV against a measured 8.9 (Afanas'ev and Stesmans, 2000), and MgO's barriers on GaN are 2.3 eV for holes and 0.1 for electrons, against a measured 1.2 and 2.8 (Supardan and colleagues, 2019)."], "quench_ps": 14.1, "partly_crystallised": false, "strongest_bragg_peak_of_the_cations": 0.266, "barriers_ev": {"electrons": -0.06, "holes": 1.784}, "r2scan_gap_at_one_k_point_ev": 1.91, "largest_force_left_ev_angstrom": 0.104, "structure_from_learned_potential": {"lattice_angstrom": [[9.228, 5.328, 0.0], [-9.228, 5.328, 0.0], [0.0, 0.0, 43.675]], "sites_fractional": [["Si", 0.9991, 0.5045, 0.6289], ["Si", 0.1643, 0.8406, 0.6286], ["Si", 0.9966, 0.9998, 0.6266], ["Si", 0.1663, 0.3343, 0.6261], ["Si", 0.3334, 0.6678, 0.6276], ["Si", 0.3357, 0.1678, 0.628], ["Si", 0.4969, 0.5019, 0.6281], ["Si", 0.6649, 0.8372, 0.6273], ["Si", 0.5009, 0.0029, 0.6253], ["Si", 0.6651, 0.334, 0.6277], ["Si", 0.8363, 0.6751, 0.6297], ["Si", 0.834, 0.1712, 0.6256], ["C", 0.1663, 0.671, 0.6148], ["C", 0.3334, 0.0019, 0.6128], ["C", 0.1673, 0.1673, 0.6138], ["C", 0.332, 0.5013, 0.6123], ["C", 0.4985, 0.8343, 0.6127], ["C", 0.4998, 0.3366, 0.6135], ["C", 0.6659, 0.6693, 0.6148], ["C", 0.8316, 0.0027, 0.6124], ["C", 0.6678, 0.1703, 0.6118], ["C", 0.8322, 0.5036, 0.6149], ["C", 0.9987, 0.8355, 0.6121], ["C", 0.0007, 0.3379, 0.6134], ["Si", 0.1664, 0.6676, 0.5706], ["Si", 0.3328, 0.0001, 0.5698], ["Si", 0.1672, 0.1666, 0.57], ["Si", 0.3332, 0.5002, 0.5696], ["Si", 0.4995, 0.8331, 0.5696], ["Si", 0.4999, 0.3339, 0.5701], ["Si", 0.6668, 0.6671, 0.5706], ["Si", 0.8327, 1.0, 0.5695], ["Si", 0.6669, 0.1675, 0.5692], ["Si", 0.8332, 0.5011, 0.5707], ["Si", 0.9996, 0.8332, 0.5698], ["Si", 0.0002, 0.3346, 0.5698], ["C", 0.1667, 0.5, 0.5555], ["C", 0.3333, 0.8333, 0.5555], ["C", 0.1667, 1.0, 0.5555], ["C", 0.3333, 0.3333, 0.5555], ["C", 0.5, 0.6667, 0.5555], ["C", 0.5, 0.1667, 0.5555], ["C", 0.6667, 0.5, 0.5555], ["C", 0.8333, 0.8333, 0.5555], ["C", 0.6667, 1.0, 0.5555], ["C", 0.8333, 0.3333, 0.5555], ["C", 0.0, 0.6667, 0.5555], ["C", 0.0, 0.1667, 0.5555], ["Si", 0.1667, 0.5, 0.5122], ["Si", 0.3333, 0.8333, 0.5122], ["Si", 0.1667, 1.0, 0.5122], ["Si", 0.3333, 0.3333, 0.5122], ["Si", 0.5, 0.6667, 0.5122], ["Si", 0.5, 0.1667, 0.5122], ["Si", 0.6667, 0.5, 0.5122], ["Si", 0.8333, 0.8333, 0.5122], ["Si", 0.6667, 1.0, 0.5122], ["Si", 0.8333, 0.3333, 0.5122], ["Si", 0.0, 0.6667, 0.5122], ["Si", 0.0, 0.1667, 0.5122], ["C", 0.1667, 0.6667, 0.4977], ["C", 0.3333, 0.0, 0.4977], ["C", 0.1667, 0.1667, 0.4977], ["C", 0.3333, 0.5, 0.4977], ["C", 0.5, 0.8333, 0.4977], ["C", 0.5, 0.3333, 0.4977], ["C", 0.6667, 0.6667, 0.4977], ["C", 0.8333, 0.0, 0.4977], ["C", 0.6667, 0.1667, 0.4977], ["C", 0.8333, 0.5, 0.4977], ["C", 0.0, 0.8333, 0.4977], ["C", 0.0, 0.3333, 0.4977], ["Si", 0.1667, 0.6667, 0.4545], ["Si", 0.3333, 0.0, 0.4545], ["Si", 0.1667, 0.1667, 0.4545], ["Si", 0.3333, 0.5, 0.4545], ["Si", 0.5, 0.8333, 0.4545], ["Si", 0.5, 0.3333, 0.4545], ["Si", 0.6667, 0.6667, 0.4545], ["Si", 0.8333, 0.0, 0.4545], ["Si", 0.6667, 0.1667, 0.4545], ["Si", 0.8333, 0.5, 0.4545], ["Si", 0.0, 0.8333, 0.4545], ["Si", 0.0, 0.3333, 0.4545], ["C", 1.0, 0.5, 0.4402], ["C", 0.1667, 0.8333, 0.4402], ["C", 0.0, 0.0, 0.4402], ["C", 0.1667, 0.3333, 0.4402], ["C", 0.3333, 0.6667, 0.4402], ["C", 0.3333, 0.1667, 0.4402], ["C", 0.5, 0.5, 0.4402], ["C", 0.6667, 0.8333, 0.4402], ["C", 0.5, 1.0, 0.4402], ["C", 0.6667, 0.3333, 0.4402], ["C", 0.8333, 0.6667, 0.4402], ["C", 0.8333, 0.1667, 0.4402], ["Si", 1.0, 0.5, 0.3969], ["Si", 0.1667, 0.8333, 0.3969], ["Si", 0.0, 0.0, 0.3969], ["Si", 0.1667, 0.3333, 0.3969], ["Si", 0.3333, 0.6667, 0.3969], ["Si", 0.3333, 0.1667, 0.3969], ["Si", 0.5, 0.5, 0.3969], ["Si", 0.6667, 0.8333, 0.3969], ["Si", 0.5, 1.0, 0.3969], ["Si", 0.6667, 0.3333, 0.3969], ["Si", 0.8333, 0.6667, 0.3969], ["Si", 0.8333, 0.1667, 0.3969], ["C", 0.1667, 0.6667, 0.3824], ["C", 0.3333, 0.0, 0.3824], ["C", 0.1667, 0.1667, 0.3824], ["C", 0.3333, 0.5, 0.3824], ["C", 0.5, 0.8333, 0.3824], ["C", 0.5, 0.3333, 0.3824], ["C", 0.6667, 0.6667, 0.3824], ["C", 0.8333, 0.0, 0.3824], ["C", 0.6667, 0.1667, 0.3824], ["C", 0.8333, 0.5, 0.3824], ["C", 0.0, 0.8333, 0.3824], ["C", 0.0, 0.3333, 0.3824], ["H", 0.1667, 0.6667, 0.3579], ["H", 0.3333, 0.0, 0.3579], ["H", 0.1667, 0.1667, 0.3579], ["H", 0.3333, 0.5, 0.3579], ["H", 0.5, 0.8333, 0.3579], ["H", 0.5, 0.3333, 0.3579], ["H", 0.6667, 0.6667, 0.3579], ["H", 0.8333, 0.0, 0.3579], ["H", 0.6667, 0.1667, 0.3579], ["H", 0.8333, 0.5, 0.3579], ["H", 0.0, 0.8333, 0.3579], ["H", 0.0, 0.3333, 0.3579], ["Si", 0.9982, 0.5014, 0.0005], ["Si", 0.1631, 0.831, 0.0005], ["Si", 0.0027, 0.0019, 0.9981], ["Si", 0.1684, 0.3363, 0.0004], ["Si", 0.3332, 0.6699, 0.0009], ["Si", 0.3382, 0.1701, 0.9989], ["Si", 0.4997, 0.5053, 0.0004], ["Si", 0.6639, 0.8352, 0.0001], ["Si", 0.4937, 0.998, 0.0001], ["Si", 0.6647, 0.3419, 0.9997], ["Si", 0.8349, 0.6681, 0.9998], ["Si", 0.8301, 0.1694, 0.9983], ["C", 0.1657, 0.6667, 0.015], ["C", 0.3292, 0.9999, 0.0144], ["C", 0.1683, 0.168, 0.0133], ["C", 0.3336, 0.5035, 0.0148], ["C", 0.4995, 0.8358, 0.0154], ["C", 0.4983, 0.3377, 0.0148], ["C", 0.6685, 0.6697, 0.0142], ["C", 0.8344, 0.003, 0.0125], ["C", 0.6626, 0.1694, 0.0127], ["C", 0.8332, 0.5022, 0.0151], ["C", 0.9991, 0.8351, 0.014], ["C", 0.9986, 0.3337, 0.0136], ["Si", 0.1666, 0.6667, 0.0579], ["Si", 0.3325, 0.0, 0.0575], ["Si", 0.167, 0.1665, 0.057], ["Si", 0.3335, 0.5006, 0.0578], ["Si", 0.4999, 0.8339, 0.058], ["Si", 0.4995, 0.334, 0.0576], ["Si", 0.6672, 0.6671, 0.0575], ["Si", 0.8338, 0.0007, 0.0568], ["Si", 0.6659, 0.1672, 0.0569], ["Si", 0.8332, 0.5004, 0.0578], ["Si", 0.9998, 0.8338, 0.0574], ["Si", 0.9995, 0.3332, 0.0572], ["C", 0.1667, 0.5, 0.0719], ["C", 0.3333, 0.8333, 0.0719], ["C", 0.1667, 1.0, 0.0719], ["C", 0.3333, 0.3333, 0.0719], ["C", 0.5, 0.6667, 0.0719], ["C", 0.5, 0.1667, 0.0719], ["C", 0.6667, 0.5, 0.0719], ["C", 0.8333, 0.8333, 0.0719], ["C", 0.6667, 1.0, 0.0719], ["C", 0.8333, 0.3333, 0.0719], ["C", 0.0, 0.6667, 0.0719], ["C", 0.0, 0.1667, 0.0719], ["Si", 0.1667, 0.5, 0.1153], ["Si", 0.3333, 0.8333, 0.1153], ["Si", 0.1667, 1.0, 0.1153], ["Si", 0.3333, 0.3333, 0.1153], ["Si", 0.5, 0.6667, 0.1153], ["Si", 0.5, 0.1667, 0.1153], ["Si", 0.6667, 0.5, 0.1153], ["Si", 0.8333, 0.8333, 0.1153], ["Si", 0.6667, 1.0, 0.1153], ["Si", 0.8333, 0.3333, 0.1153], ["Si", 0.0, 0.6667, 0.1153], ["Si", 0.0, 0.1667, 0.1153], ["C", 0.1667, 0.6667, 0.1297], ["C", 0.3333, 0.0, 0.1297], ["C", 0.1667, 0.1667, 0.1297], ["C", 0.3333, 0.5, 0.1297], ["C", 0.5, 0.8333, 0.1297], ["C", 0.5, 0.3333, 0.1297], ["C", 0.6667, 0.6667, 0.1297], ["C", 0.8333, 0.0, 0.1297], ["C", 0.6667, 0.1667, 0.1297], ["C", 0.8333, 0.5, 0.1297], ["C", 0.0, 0.8333, 0.1297], ["C", 0.0, 0.3333, 0.1297], ["Si", 0.1667, 0.6667, 0.173], ["Si", 0.3333, 0.0, 0.173], ["Si", 0.1667, 0.1667, 0.173], ["Si", 0.3333, 0.5, 0.173], ["Si", 0.5, 0.8333, 0.173], ["Si", 0.5, 0.3333, 0.173], ["Si", 0.6667, 0.6667, 0.173], ["Si", 0.8333, 0.0, 0.173], ["Si", 0.6667, 0.1667, 0.173], ["Si", 0.8333, 0.5, 0.173], ["Si", 0.0, 0.8333, 0.173], ["Si", 0.0, 0.3333, 0.173], ["C", 1.0, 0.5, 0.1872], ["C", 0.1667, 0.8333, 0.1872], ["C", 0.0, 0.0, 0.1872], ["C", 0.1667, 0.3333, 0.1872], ["C", 0.3333, 0.6667, 0.1872], ["C", 0.3333, 0.1667, 0.1872], ["C", 0.5, 0.5, 0.1872], ["C", 0.6667, 0.8333, 0.1872], ["C", 0.5, 1.0, 0.1872], ["C", 0.6667, 0.3333, 0.1872], ["C", 0.8333, 0.6667, 0.1872], ["C", 0.8333, 0.1667, 0.1872], ["Si", 1.0, 0.5, 0.2306], ["Si", 0.1667, 0.8333, 0.2306], ["Si", 0.0, 0.0, 0.2306], ["Si", 0.1667, 0.3333, 0.2306], ["Si", 0.3333, 0.6667, 0.2306], ["Si", 0.3333, 0.1667, 0.2306], ["Si", 0.5, 0.5, 0.2306], ["Si", 0.6667, 0.8333, 0.2306], ["Si", 0.5, 1.0, 0.2306], ["Si", 0.6667, 0.3333, 0.2306], ["Si", 0.8333, 0.6667, 0.2306], ["Si", 0.8333, 0.1667, 0.2306], ["C", 0.1667, 0.6667, 0.245], ["C", 0.3333, 0.0, 0.245], ["C", 0.1667, 0.1667, 0.245], ["C", 0.3333, 0.5, 0.245], ["C", 0.5, 0.8333, 0.245], ["C", 0.5, 0.3333, 0.245], ["C", 0.6667, 0.6667, 0.245], ["C", 0.8333, 0.0, 0.245], ["C", 0.6667, 0.1667, 0.245], ["C", 0.8333, 0.5, 0.245], ["C", 0.0, 0.8333, 0.245], ["C", 0.0, 0.3333, 0.245], ["H", 0.1667, 0.6667, 0.2695], ["H", 0.3333, 0.0, 0.2695], ["H", 0.1667, 0.1667, 0.2695], ["H", 0.3333, 0.5, 0.2695], ["H", 0.5, 0.8333, 0.2695], ["H", 0.5, 0.3333, 0.2695], ["H", 0.6667, 0.6667, 0.2695], ["H", 0.8333, 0.0, 0.2695], ["H", 0.6667, 0.1667, 0.2695], ["H", 0.8333, 0.5, 0.2695], ["H", 0.0, 0.8333, 0.2695], ["H", 0.0, 0.3333, 0.2695], ["O", 0.0163, 0.9992, 0.9605], ["O", 0.5099, 0.273, 0.722], ["Ti", 0.6272, 0.1727, 0.8151], ["O", 0.5023, 0.4634, 0.8452], ["O", 0.0355, 0.7189, 0.715], ["O", 0.1831, 0.3464, 0.9636], ["O", 0.4626, 0.9744, 0.9633], ["O", 0.5225, 0.3888, 0.9125], ["Ti", 0.6653, 0.5163, 0.9359], ["O", 0.5656, 0.0527, 0.7162], ["O", 0.2377, 0.202, 0.8287], ["O", 0.2842, 0.9787, 0.9173], ["O", 0.144, 0.1664, 0.7731], ["Ti", 0.5036, 0.1754, 0.6885], ["O", 0.046, 0.542, 0.759], ["O", 0.4707, 0.3623, 0.7791], ["O", 0.3378, 0.4025, 0.7245], ["O", 0.1795, 0.4326, 0.8572], ["O", 0.2855, 0.7501, 0.7982], ["O", 0.0017, 0.797, 0.9073], ["O", 0.3413, 0.6803, 0.9634], ["O", 0.4096, 0.1779, 0.8756], ["O", 0.6593, 0.3747, 0.9634], ["Ti", 0.7592, 0.7436, 0.7631], ["Ti", 0.6364, 0.648, 0.8366], ["O", 0.9557, 0.2244, 0.7512], ["O", 0.515, 0.7192, 0.8229], ["O", 0.8345, 0.3845, 0.7254], ["O", 0.6166, 0.1861, 0.9176], ["O", 0.9787, 0.0053, 0.8933], ["Ti", 0.9918, 0.3343, 0.8459], ["O", 0.5657, 0.9851, 0.7877], ["O", 0.3232, 0.7519, 0.8585], ["Ti", 0.4278, 0.2668, 0.8407], ["O", 0.9478, 0.1303, 0.8372], ["O", 0.5178, 0.0158, 0.6628], ["O", 0.9136, 0.939, 0.7801], ["O", 0.9838, 0.991, 0.6634], ["O", 0.1531, 0.8608, 0.6652], ["Ta", 0.3098, 0.4838, 0.6886], ["O", 0.9943, 0.5041, 0.6666], ["O", 0.6495, 0.6686, 0.9145], ["O", 0.1589, 0.6697, 0.9144], ["O", 0.8305, 0.2405, 0.872], ["Ti", 0.1872, 0.3419, 0.9226], ["Ti", 0.7731, 0.0302, 0.8644], ["O", 0.2783, 0.4928, 0.7787], ["Ti", 0.2123, 0.5958, 0.8795], ["O", 0.3548, 0.164, 0.6654], ["O", 0.2272, 0.194, 0.9153], ["O", 0.3656, 0.1758, 0.9622], ["O", 0.9924, 0.5126, 0.9633], ["O", 0.651, 0.3119, 0.6651], ["Ta", 0.0037, 0.8655, 0.6934], ["O", 0.4732, 0.4975, 0.6655], ["O", 0.0333, 0.9137, 0.8374], ["O", 0.7194, 0.5651, 0.7463], ["O", 0.673, 0.3328, 0.8419], ["Ti", 0.0935, 0.9945, 0.9231], ["O", 0.8657, 0.8364, 0.7259], ["O", 0.7251, 0.6607, 0.8022], ["O", 0.8426, 0.6631, 0.9619], ["O", 0.0017, 0.5197, 0.8618], ["O", 0.6134, 0.7755, 0.7579], ["Ti", 0.5656, 0.9187, 0.7502], ["O", 0.3222, 0.5335, 0.9096], ["Ti", 0.9222, 0.8371, 0.8712], ["O", 0.8241, 0.5039, 0.912], ["O", 0.9277, 0.3416, 0.8082], ["Ti", 0.8135, 0.4704, 0.8685], ["Ta", 0.6893, 0.021, 0.6878], ["O", 0.82, 0.1741, 0.9612], ["Ti", 0.4446, 0.8332, 0.8241], ["O", 0.5084, 0.5276, 0.9626], ["Ta", 0.4423, 0.1866, 0.9199], ["Ti", 0.9734, 0.0495, 0.7445], ["Ti", 0.3274, 0.8454, 0.936], ["Ti", 0.9028, 0.3442, 0.7658], ["O", 0.6996, 0.2816, 0.777], ["O", 0.3828, 0.7836, 0.7408], ["O", 0.8546, 0.7014, 0.6665], ["Ti", 0.8003, 0.194, 0.9201], ["O", 0.1028, 0.0458, 0.7172], ["O", 0.17, 0.338, 0.6643], ["O", 0.1513, 0.8089, 0.9627], ["O", 0.183, 0.5299, 0.7135], ["O", 0.4498, 0.1293, 0.8146], ["Ta", 0.5052, 0.6903, 0.9337], ["Ti", 0.3031, 0.3477, 0.7652], ["O", 0.0109, 0.3068, 0.9143], ["O", 0.8301, 0.1708, 0.6639], ["Ti", 0.6181, 0.3781, 0.7542], ["O", 0.641, 0.8241, 0.9632], ["O", 0.4597, 0.8195, 0.9136], ["Ti", 0.2475, 0.6376, 0.7657], ["O", 0.7517, 0.8431, 0.8578], ["O", 0.8008, 0.6292, 0.8598], ["O", 0.6598, 0.8572, 0.665], ["Ta", 0.0072, 0.5364, 0.7097], ["O", 0.3395, 0.6544, 0.6649], ["Ti", 0.9941, 0.6424, 0.9354], ["O", 0.7673, 0.0036, 0.7244], ["O", 0.7435, 0.0181, 0.9055], ["O", 0.6153, 0.0154, 0.8432], ["Ti", 0.0615, 0.0711, 0.8149]]}, "structure_after_r2scan": {"lattice_angstrom": [[9.228, 5.328, 0.0], [-9.228, 5.328, 0.0], [0.0, 0.0, 43.675]], "sites_fractional": [["Si", 0.9993, 0.501, 0.629], ["Si", 0.1654, 0.8371, 0.6282], ["Si", 0.9969, 0.9968, 0.6268], ["Si", 0.1667, 0.3314, 0.6261], ["Si", 0.3335, 0.6644, 0.6279], ["Si", 0.336, 0.1651, 0.6279], ["Si", 0.4979, 0.4994, 0.6276], ["Si", 0.6648, 0.8337, 0.627], ["Si", 0.5014, 1.0, 0.6253], ["Si", 0.6651, 0.3313, 0.6277], ["Si", 0.8363, 0.6716, 0.6292], ["Si", 0.834, 0.168, 0.626], ["C", 0.1665, 0.6679, 0.6149], ["C", 0.334, 0.9994, 0.6128], ["C", 0.1672, 0.1646, 0.6139], ["C", 0.3322, 0.4987, 0.6122], ["C", 0.4983, 0.8314, 0.6128], ["C", 0.5001, 0.334, 0.6134], ["C", 0.6666, 0.667, 0.6145], ["C", 0.8322, 0.0003, 0.6127], ["C", 0.6682, 0.1679, 0.612], ["C", 0.8325, 0.5008, 0.6149], ["C", 0.9995, 0.8332, 0.6121], ["C", 0.0007, 0.335, 0.6136], ["Si", 0.1665, 0.6669, 0.5707], ["Si", 0.333, 0.9996, 0.5698], ["Si", 0.1672, 0.166, 0.57], ["Si", 0.3332, 0.4998, 0.5696], ["Si", 0.4993, 0.8325, 0.5696], ["Si", 0.4999, 0.3334, 0.5701], ["Si", 0.6669, 0.6667, 0.5704], ["Si", 0.8329, 0.9997, 0.5696], ["Si", 0.667, 0.1671, 0.5694], ["Si", 0.8332, 0.5004, 0.5707], ["Si", 0.9998, 0.8329, 0.5697], ["Si", 0.0001, 0.334, 0.5699], ["C", 0.1667, 0.5, 0.5555], ["C", 0.3333, 0.8333, 0.5555], ["C", 0.1667, 1.0, 0.5555], ["C", 0.3333, 0.3333, 0.5555], ["C", 0.5, 0.6667, 0.5555], ["C", 0.5, 0.1667, 0.5555], ["C", 0.6667, 0.5, 0.5555], ["C", 0.8333, 0.8333, 0.5555], ["C", 0.6667, 1.0, 0.5555], ["C", 0.8333, 0.3333, 0.5555], ["C", 0.0, 0.6667, 0.5555], ["C", 0.0, 0.1667, 0.5555], ["Si", 0.1667, 0.5, 0.5122], ["Si", 0.3333, 0.8333, 0.5122], ["Si", 0.1667, 1.0, 0.5122], ["Si", 0.3333, 0.3333, 0.5122], ["Si", 0.5, 0.6667, 0.5122], ["Si", 0.5, 0.1667, 0.5122], ["Si", 0.6667, 0.5, 0.5122], ["Si", 0.8333, 0.8333, 0.5122], ["Si", 0.6667, 1.0, 0.5122], ["Si", 0.8333, 0.3333, 0.5122], ["Si", 0.0, 0.6667, 0.5122], ["Si", 0.0, 0.1667, 0.5122], ["C", 0.1667, 0.6667, 0.4977], ["C", 0.3333, 0.0, 0.4977], ["C", 0.1667, 0.1667, 0.4977], ["C", 0.3333, 0.5, 0.4977], ["C", 0.5, 0.8333, 0.4977], ["C", 0.5, 0.3333, 0.4977], ["C", 0.6667, 0.6667, 0.4977], ["C", 0.8333, 0.0, 0.4977], ["C", 0.6667, 0.1667, 0.4977], ["C", 0.8333, 0.5, 0.4977], ["C", 0.0, 0.8333, 0.4977], ["C", 0.0, 0.3333, 0.4977], ["Si", 0.1667, 0.6667, 0.4545], ["Si", 0.3333, 0.0, 0.4545], ["Si", 0.1667, 0.1667, 0.4545], ["Si", 0.3333, 0.5, 0.4545], ["Si", 0.5, 0.8333, 0.4545], ["Si", 0.5, 0.3333, 0.4545], ["Si", 0.6667, 0.6667, 0.4545], ["Si", 0.8333, 0.0, 0.4545], ["Si", 0.6667, 0.1667, 0.4545], ["Si", 0.8333, 0.5, 0.4545], ["Si", 0.0, 0.8333, 0.4545], ["Si", 0.0, 0.3333, 0.4545], ["C", 1.0, 0.5, 0.4402], ["C", 0.1667, 0.8333, 0.4402], ["C", 0.0, 0.0, 0.4402], ["C", 0.1667, 0.3333, 0.4402], ["C", 0.3333, 0.6667, 0.4402], ["C", 0.3333, 0.1667, 0.4402], ["C", 0.5, 0.5, 0.4402], ["C", 0.6667, 0.8333, 0.4402], ["C", 0.5, 1.0, 0.4402], ["C", 0.6667, 0.3333, 0.4402], ["C", 0.8333, 0.6667, 0.4402], ["C", 0.8333, 0.1667, 0.4402], ["Si", 1.0, 0.5, 0.3969], ["Si", 0.1667, 0.8333, 0.3969], ["Si", 0.0, 0.0, 0.3969], ["Si", 0.1667, 0.3333, 0.3969], ["Si", 0.3333, 0.6667, 0.3969], ["Si", 0.3333, 0.1667, 0.3969], ["Si", 0.5, 0.5, 0.3969], ["Si", 0.6667, 0.8333, 0.3969], ["Si", 0.5, 1.0, 0.3969], ["Si", 0.6667, 0.3333, 0.3969], ["Si", 0.8333, 0.6667, 0.3969], ["Si", 0.8333, 0.1667, 0.3969], ["C", 0.1667, 0.6667, 0.3824], ["C", 0.3333, 0.0, 0.3824], ["C", 0.1667, 0.1667, 0.3824], ["C", 0.3333, 0.5, 0.3824], ["C", 0.5, 0.8333, 0.3824], ["C", 0.5, 0.3333, 0.3824], ["C", 0.6667, 0.6667, 0.3824], ["C", 0.8333, 0.0, 0.3824], ["C", 0.6667, 0.1667, 0.3824], ["C", 0.8333, 0.5, 0.3824], ["C", 0.0, 0.8333, 0.3824], ["C", 0.0, 0.3333, 0.3824], ["H", 0.1667, 0.6667, 0.3579], ["H", 0.3333, 0.0, 0.3579], ["H", 0.1667, 0.1667, 0.3579], ["H", 0.3333, 0.5, 0.3579], ["H", 0.5, 0.8333, 0.3579], ["H", 0.5, 0.3333, 0.3579], ["H", 0.6667, 0.6667, 0.3579], ["H", 0.8333, 0.0, 0.3579], ["H", 0.6667, 0.1667, 0.3579], ["H", 0.8333, 0.5, 0.3579], ["H", 0.0, 0.8333, 0.3579], ["H", 0.0, 0.3333, 0.3579], ["Si", 0.9988, 0.4981, 0.001], ["Si", 0.1636, 0.8281, 0.0006], ["Si", 0.0037, 0.9993, 0.9981], ["Si", 0.1693, 0.3336, 0.0008], ["Si", 0.3342, 0.6676, 0.0011], ["Si", 0.3384, 0.1673, 0.9994], ["Si", 0.5006, 0.5024, 0.0007], ["Si", 0.665, 0.8328, 0.0004], ["Si", 0.4948, 0.9962, 0.0001], ["Si", 0.6649, 0.3378, 0.9999], ["Si", 0.835, 0.665, 1.0], ["Si", 0.8313, 0.1662, 0.9985], ["C", 0.1665, 0.6645, 0.015], ["C", 0.3299, 0.9973, 0.0144], ["C", 0.1687, 0.1655, 0.0134], ["C", 0.3344, 0.5014, 0.0148], ["C", 0.5005, 0.8342, 0.0153], ["C", 0.4991, 0.3354, 0.0148], ["C", 0.6691, 0.6676, 0.0143], ["C", 0.8352, 0.0003, 0.0125], ["C", 0.6638, 0.1669, 0.0127], ["C", 0.8333, 0.4993, 0.0151], ["C", 0.9995, 0.8325, 0.0139], ["C", 0.9994, 0.3311, 0.0137], ["Si", 0.1667, 0.6663, 0.0579], ["Si", 0.3323, 0.9993, 0.0575], ["Si", 0.167, 0.1659, 0.0571], ["Si", 0.3337, 0.5003, 0.0578], ["Si", 0.5, 0.8336, 0.0579], ["Si", 0.4996, 0.3337, 0.0577], ["Si", 0.6673, 0.6667, 0.0575], ["Si", 0.834, 0.0001, 0.0568], ["Si", 0.666, 0.1667, 0.0569], ["Si", 0.833, 0.4998, 0.0578], ["Si", 0.9998, 0.8333, 0.0574], ["Si", 0.9995, 0.3326, 0.0573], ["C", 0.1667, 0.5, 0.0719], ["C", 0.3333, 0.8333, 0.0719], ["C", 0.1667, 1.0, 0.0719], ["C", 0.3333, 0.3333, 0.0719], ["C", 0.5, 0.6667, 0.0719], ["C", 0.5, 0.1667, 0.0719], ["C", 0.6667, 0.5, 0.0719], ["C", 0.8333, 0.8333, 0.0719], ["C", 0.6667, 1.0, 0.0719], ["C", 0.8333, 0.3333, 0.0719], ["C", 0.0, 0.6667, 0.0719], ["C", 0.0, 0.1667, 0.0719], ["Si", 0.1667, 0.5, 0.1153], ["Si", 0.3333, 0.8333, 0.1153], ["Si", 0.1667, 1.0, 0.1153], ["Si", 0.3333, 0.3333, 0.1153], ["Si", 0.5, 0.6667, 0.1153], ["Si", 0.5, 0.1667, 0.1153], ["Si", 0.6667, 0.5, 0.1153], ["Si", 0.8333, 0.8333, 0.1153], ["Si", 0.6667, 1.0, 0.1153], ["Si", 0.8333, 0.3333, 0.1153], ["Si", 0.0, 0.6667, 0.1153], ["Si", 0.0, 0.1667, 0.1153], ["C", 0.1667, 0.6667, 0.1297], ["C", 0.3333, 0.0, 0.1297], ["C", 0.1667, 0.1667, 0.1297], ["C", 0.3333, 0.5, 0.1297], ["C", 0.5, 0.8333, 0.1297], ["C", 0.5, 0.3333, 0.1297], ["C", 0.6667, 0.6667, 0.1297], ["C", 0.8333, 0.0, 0.1297], ["C", 0.6667, 0.1667, 0.1297], ["C", 0.8333, 0.5, 0.1297], ["C", 0.0, 0.8333, 0.1297], ["C", 0.0, 0.3333, 0.1297], ["Si", 0.1667, 0.6667, 0.173], ["Si", 0.3333, 0.0, 0.173], ["Si", 0.1667, 0.1667, 0.173], ["Si", 0.3333, 0.5, 0.173], ["Si", 0.5, 0.8333, 0.173], ["Si", 0.5, 0.3333, 0.173], ["Si", 0.6667, 0.6667, 0.173], ["Si", 0.8333, 0.0, 0.173], ["Si", 0.6667, 0.1667, 0.173], ["Si", 0.8333, 0.5, 0.173], ["Si", 0.0, 0.8333, 0.173], ["Si", 0.0, 0.3333, 0.173], ["C", 1.0, 0.5, 0.1872], ["C", 0.1667, 0.8333, 0.1872], ["C", 0.0, 0.0, 0.1872], ["C", 0.1667, 0.3333, 0.1872], ["C", 0.3333, 0.6667, 0.1872], ["C", 0.3333, 0.1667, 0.1872], ["C", 0.5, 0.5, 0.1872], ["C", 0.6667, 0.8333, 0.1872], ["C", 0.5, 1.0, 0.1872], ["C", 0.6667, 0.3333, 0.1872], ["C", 0.8333, 0.6667, 0.1872], ["C", 0.8333, 0.1667, 0.1872], ["Si", 1.0, 0.5, 0.2306], ["Si", 0.1667, 0.8333, 0.2306], ["Si", 0.0, 0.0, 0.2306], ["Si", 0.1667, 0.3333, 0.2306], ["Si", 0.3333, 0.6667, 0.2306], ["Si", 0.3333, 0.1667, 0.2306], ["Si", 0.5, 0.5, 0.2306], ["Si", 0.6667, 0.8333, 0.2306], ["Si", 0.5, 1.0, 0.2306], ["Si", 0.6667, 0.3333, 0.2306], ["Si", 0.8333, 0.6667, 0.2306], ["Si", 0.8333, 0.1667, 0.2306], ["C", 0.1667, 0.6667, 0.245], ["C", 0.3333, 0.0, 0.245], ["C", 0.1667, 0.1667, 0.245], ["C", 0.3333, 0.5, 0.245], ["C", 0.5, 0.8333, 0.245], ["C", 0.5, 0.3333, 0.245], ["C", 0.6667, 0.6667, 0.245], ["C", 0.8333, 0.0, 0.245], ["C", 0.6667, 0.1667, 0.245], ["C", 0.8333, 0.5, 0.245], ["C", 0.0, 0.8333, 0.245], ["C", 0.0, 0.3333, 0.245], ["H", 0.1667, 0.6667, 0.2695], ["H", 0.3333, 0.0, 0.2695], ["H", 0.1667, 0.1667, 0.2695], ["H", 0.3333, 0.5, 0.2695], ["H", 0.5, 0.8333, 0.2695], ["H", 0.5, 0.3333, 0.2695], ["H", 0.6667, 0.6667, 0.2695], ["H", 0.8333, 0.0, 0.2695], ["H", 0.6667, 0.1667, 0.2695], ["H", 0.8333, 0.5, 0.2695], ["H", 0.0, 0.8333, 0.2695], ["H", 0.0, 0.3333, 0.2695], ["O", 0.0193, 0.9948, 0.9604], ["O", 0.514, 0.2566, 0.7227], ["Ti", 0.6301, 0.1526, 0.8158], ["O", 0.5186, 0.447, 0.8459], ["O", 0.0372, 0.7063, 0.7148], ["O", 0.1868, 0.3418, 0.9639], ["O", 0.4664, 0.9744, 0.9629], ["O", 0.5245, 0.3769, 0.9129], ["Ti", 0.6688, 0.5082, 0.936], ["O", 0.5664, 0.036, 0.7169], ["O", 0.2471, 0.1903, 0.8286], ["O", 0.2886, 0.9715, 0.9177], ["O", 0.1539, 0.1495, 0.7725], ["Ti", 0.5035, 0.167, 0.6876], ["O", 0.0537, 0.529, 0.7592], ["O", 0.4817, 0.3469, 0.7782], ["O", 0.343, 0.3901, 0.7232], ["O", 0.1884, 0.4169, 0.859], ["O", 0.2974, 0.7288, 0.7977], ["O", 0.0064, 0.7889, 0.9078], ["O", 0.344, 0.6783, 0.9634], ["O", 0.4167, 0.1652, 0.8771], ["O", 0.6576, 0.3628, 0.9631], ["Ti", 0.7683, 0.7291, 0.7632], ["Ti", 0.6505, 0.632, 0.8367], ["O", 0.9614, 0.2085, 0.7522], ["O", 0.5253, 0.7007, 0.8241], ["O", 0.837, 0.3711, 0.7268], ["O", 0.6276, 0.1784, 0.9168], ["O", 0.99, 0.9976, 0.8921], ["Ti", 0.0038, 0.3159, 0.8462], ["O", 0.5701, 0.969, 0.7878], ["O", 0.3279, 0.7332, 0.8586], ["Ti", 0.4338, 0.2496, 0.8418], ["O", 0.9563, 0.1136, 0.8364], ["O", 0.5196, 0.0111, 0.6631], ["O", 0.9223, 0.9243, 0.7801], ["O", 0.9841, 0.9838, 0.6638], ["O", 0.1563, 0.8544, 0.6651], ["Ta", 0.3146, 0.4775, 0.6881], ["O", 0.9939, 0.4966, 0.6668], ["O", 0.6507, 0.6586, 0.9142], ["O", 0.1624, 0.661, 0.9148], ["O", 0.8401, 0.2178, 0.8718], ["Ti", 0.193, 0.3331, 0.9234], ["Ti", 0.7816, 0.0131, 0.8646], ["O", 0.2866, 0.4714, 0.778], ["Ti", 0.2156, 0.5805, 0.8807], ["O", 0.3553, 0.1598, 0.6653], ["O", 0.2317, 0.1853, 0.9157], ["O", 0.3658, 0.1698, 0.9626], ["O", 0.994, 0.5055, 0.9636], ["O", 0.6499, 0.3083, 0.6652], ["Ta", 0.0057, 0.8537, 0.6923], ["O", 0.4776, 0.4942, 0.6651], ["O", 0.0474, 0.9013, 0.8365], ["O", 0.7271, 0.55, 0.7459], ["O", 0.683, 0.3122, 0.8431], ["Ti", 0.0999, 0.9873, 0.9238], ["O", 0.8715, 0.8241, 0.7261], ["O", 0.7382, 0.645, 0.8023], ["O", 0.842, 0.6556, 0.962], ["O", 0.0072, 0.4996, 0.8638], ["O", 0.6234, 0.7619, 0.7594], ["Ti", 0.5723, 0.9033, 0.7502], ["O", 0.3264, 0.5256, 0.9108], ["Ti", 0.9369, 0.829, 0.8706], ["O", 0.8278, 0.4966, 0.9124], ["O", 0.953, 0.3381, 0.8084], ["Ti", 0.8205, 0.4565, 0.8693], ["Ta", 0.691, 0.0115, 0.6879], ["O", 0.8231, 0.1656, 0.9612], ["Ti", 0.4515, 0.8119, 0.8247], ["O", 0.5111, 0.5226, 0.9626], ["Ta", 0.452, 0.1777, 0.9218], ["Ti", 0.9784, 0.0343, 0.7443], ["Ti", 0.3313, 0.8363, 0.9365], ["Ti", 0.9124, 0.3316, 0.7668], ["O", 0.7107, 0.2691, 0.7791], ["O", 0.3928, 0.7615, 0.7402], ["O", 0.8543, 0.6949, 0.6663], ["Ti", 0.8062, 0.178, 0.92], ["O", 0.1077, 0.0336, 0.7167], ["O", 0.172, 0.3331, 0.6643], ["O", 0.1514, 0.8037, 0.9627], ["O", 0.1832, 0.5151, 0.7137], ["O", 0.4536, 0.1116, 0.8158], ["Ta", 0.5113, 0.6848, 0.9342], ["Ti", 0.314, 0.3292, 0.7635], ["O", 0.0163, 0.2971, 0.9146], ["O", 0.8296, 0.1651, 0.6644], ["Ti", 0.6312, 0.3629, 0.7538], ["O", 0.6444, 0.8195, 0.9632], ["O", 0.4629, 0.8119, 0.9137], ["Ti", 0.2559, 0.6164, 0.765], ["O", 0.764, 0.8269, 0.8577], ["O", 0.8157, 0.6174, 0.8594], ["O", 0.6589, 0.8486, 0.6648], ["Ta", 0.0088, 0.5237, 0.7101], ["O", 0.339, 0.648, 0.6651], ["Ti", 0.9986, 0.6363, 0.9362], ["O", 0.7706, 0.9896, 0.724], ["O", 0.7494, 0.0003, 0.9058], ["O", 0.622, 0.9944, 0.8433], ["Ti", 0.0723, 0.0572, 0.814]]}, "definitions": "The barrier for holes is the channel's valence edge less the insulator's, and that for electrons is the insulator's conduction edge less the channel's. By our own rule, the glass's valence edge passes over one filled level for every 20 anions, which in oxides usually puts it 0.2 to 0.7 eV under the highest, and with nitrogen can put it further. Its conduction edge passes over up to as many empty levels that are spread over fewer than ten atoms.", "run_times": ["r²SCAN and HSE06 on the channel's crystal (8 atoms): 8 s on 16 vCPUs (Intel Xeon).", "melt, quench and vibrations of the glass with PET-MAD, 6 runs (93 atoms): 1,829 to 2,070 s each on 4 vCPUs (AMD EPYC).", "r²SCAN relaxation of the glass in the DFT code, 6 runs (93 atoms): 192 to 493 s each on 16 vCPUs (AMD EPYC, Intel Xeon).", "levels of the glass in the DFT code, once with HSE06 and twice with dielectric-dependent PBE0, 6 runs (93 atoms): 245 to 669 s each on 16 vCPUs (AMD EPYC, Intel Xeon).", "melt and quench of the insulator on the channel with PET-MAD, 10 runs (273 atoms): 1,350 to 2,821 s each on 16 vCPUs (AMD EPYC).", "r²SCAN relaxation of the stack in the DFT code, 10 runs (369 atoms): 240 to 764 s each on 16 vCPUs (Intel Xeon)."]}